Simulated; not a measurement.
{"formula": "C10H13NOS", "space_group": "P-1", "property": "orbital make-up of the electronic states", "method": {"name": "r²SCAN+rVV10, with Löwdin's projections of the states", "program": "our DFT code", "known_error": "In our tests on 61 crystals, our DFT code and VASP agreed within 0.05 eV on a centre and 1 point on a share nine times in ten, but another choice of orbitals often changes a share by 10 to 60% of itself, and typically moves a centre by 0.1 eV, or by 0.3 for an early metal's d and 0.7 for a metal's p."}, "notes": ["Our DFT code projects the states on free atoms' orbitals, made orthogonal by Löwdin's method, and our own script averages over energy, so counts and shares are approximate.", "A shell's centre is the mean energy of the middle 80% of its filled states, over all its element's atoms, and its marks are the means around their 10% and 90% points. Its count includes its share of the bonds, so a formally empty shell has one too.", "Energies are from the valence-band top, and states are counted down to −12 eV. A shell may have gaps between its marks, so its centre is a mean and needn't be a level. Weight in a distant band can pull a mark far out, and the centre too.", "The shares of the highest filled and the lowest empty state are means over any states that are degenerate with them. Those within 0.3 eV can differ, since a flatter band nearby can outweigh that state.", "The rest of the states lies in shells that aren't named, such as most elements' outer s, or in no orbital, as between the atoms.", "The remaining notes are on the crystal's structure and ground state.", "In a crystal of molecules, the gap in r²SCAN+rVV10 was typically 35 to 45% narrower than by G₀W₀ in our tests."], "caution": "Some of these results are doubtful; see the notes after them.", "values": {"filled_shells": {"C 2p": {"electrons_per_atom": 2.8, "centre_eV": -5.13, "lower_mark_eV": -9.4, "upper_mark_eV": -1.7}, "H 1s": {"electrons_per_atom": 0.7, "centre_eV": -5.77, "lower_mark_eV": -10.3, "upper_mark_eV": -3.2}, "O 2p": {"electrons_per_atom": 4.3, "centre_eV": -5.46, "lower_mark_eV": -10.1, "upper_mark_eV": -2.0}, "N 2p": {"electrons_per_atom": 3.6, "centre_eV": -6.33, "lower_mark_eV": -10.5, "upper_mark_eV": -1.1}, "S 3p": {"electrons_per_atom": 4.4, "centre_eV": -1.41, "lower_mark_eV": -5.4, "upper_mark_eV": -0.3}}, "shares_within_0.3_eV_of_the_valence_band_top_percent": {"C 2p": 47, "S 3p": 31, "N 2p": 18, "H 1s": 2, "O 2p": 1, "the rest": 1}, "shares_within_0.3_eV_of_the_conduction_band_bottom_percent": {"C 2p": 68, "S 3p": 12, "O 2p": 7, "N 2p": 3, "H 1s": 3, "the rest": 7}, "shares_of_the_highest_filled_state_percent": {"C 2p": 45, "S 3p": 33, "N 2p": 19, "H 1s": 2, "the rest": 1}, "shares_of_the_lowest_empty_state_percent": {"C 2p": 64, "S 3p": 13, "O 2p": 9, "N 2p": 4, "H 1s": 3, "the rest": 7}}, "structure": {"cell": {"a": 5.792, "b": 7.112, "c": 11.946, "alpha": 87.86, "beta": 82.83, "gamma": 82.53}, "sites": [["C", "2i", 0.0322, 0.108, 0.2492], ["C", "2i", 0.0922, 0.7899, 0.5589], ["C", "2i", 0.1149, 0.2918, 0.4365], ["C", "2i", 0.1283, 0.8844, 0.6545], ["C", "2i", 0.2189, 0.4718, 0.8655], ["C", "2i", 0.2371, 0.1942, 0.2451], ["C", "2i", 0.2186, 0.3465, 0.7668], ["C", "2i", 0.2783, 0.2861, 0.3407], ["C", "2i", 0.2715, 0.7736, 0.4566], ["C", "2i", 0.4319, 0.7283, 0.8975], ["H", "2i", 0.0019, 0.9613, 0.8253], ["H", "2i", 0.0543, 0.5647, 0.8836], ["H", "2i", 0.0729, 0.2627, 0.7834], ["H", "2i", 0.1502, 0.3626, 0.5103], ["H", "2i", 0.1973, 0.733, 0.3829], ["H", "2i", 0.1948, 0.433, 0.6906], ["H", "2i", 0.2569, 0.3913, 0.942], ["H", "2i", 0.2855, 0.9528, 0.6537], ["H", "2i", 0.343, 0.9074, 0.437], ["H", "2i", 0.3647, 0.0677, 0.0933], ["H", "2i", 0.4193, 0.6659, 0.4702], ["H", "2i", 0.3825, 0.2508, 0.7528], ["H", "2i", 0.4359, 0.3518, 0.3409], ["O", "2i", 0.4053, 0.588, 0.8331], ["N", "2i", 0.3913, 0.1737, 0.1442], ["S", "2i", 0.2665, 0.7836, 0.02]], "relaxed_in": "r²SCAN+rVV10", "starting_structure": "a measured one from the Crystallography Open Database"}, "ground_state": {"method": "r²SCAN+rVV10", "program": "our DFT code", "energy_above_hull_meV_per_atom": 145, "magnetic_order": "none"}, "notes_on_the_results": {"notes": ["What a shell has below the lowest energy that is counted, as in the 2s bands of N, O and F, is left out, so its count can be short. That limit may run through a band here, so the marks and centres of H 1s, O 2p and N 2p may depend on it.", "The remaining notes are on the crystal's structure and ground state.", "Its volume ends 7% smaller than in the measured structure from which it began. The calculation leaves out thermal and zero-point expansion."]}, "run_times": {"this_property": ["Our DFT code, r²SCAN+rVV10 single point with density of states (52 atoms, 60 k-points, 400-point k-mesh for the density of states): 97 s on 16 vCPUs (AMD EPYC)."]}}